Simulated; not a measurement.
{"formula": "Na2HI", "space_group": "P4/nmm", "property": "band gap", "method": {"name": "HSE06, without phonons or spin–orbit coupling, but for the values that name the coupling", "program": "dft"}, "notes": ["HSE06's band edges were sought on its k-mesh, at points where the ground state's bands lie at or near their edges, and where its own levels pointed to a narrower gap. So a place that symmetry doesn't fix is usually taken from those bands, and is only rough.", "The change that spin–orbit coupling makes to the gap is from HSE06 made self-consistent with it.", "Coordinates of k are in the reciprocal axes of the conventional cell."], "values": {"band_gap_eV": 4.97, "gap_type": "indirect", "valence_top_at": "near k = (0.12, 0.12, 0.46)", "conduction_bottom_at": "Z", "least_direct_gap_eV": 5.05, "least_direct_gap_at": "Z", "band_gap_with_spin_orbit_eV": 4.88, "gap_type_with_spin_orbit": "indirect, but nearly direct", "least_direct_gap_with_spin_orbit_eV": 4.89}, "structure": {"origin_choice": 2, "cell": {"a": 4.532, "c": 9.167}, "sites": [["Na", "2a", 0.75, 0.25, 0], ["Na", "2c", 0.25, 0.25, 0.3257], ["H", "2c", 0.25, 0.25, 0.0761], ["I", "2c", 0.25, 0.25, 0.6783]], "relaxed_in": "r²SCAN", "starting_structure": "a calculated one from the Alexandria database"}, "ground_state": {"method": "r²SCAN", "program": "dft", "energy_above_hull_meV_per_atom": 17, "band_gap_eV": 4.53, "band_gap_with_spin_orbit_eV": 4.47, "magnetic_order": "none"}, "notes_on_the_results": {"notes": ["At their nearest, the two edges' k-points lie 0.24 Å⁻¹ apart."], "on_the_method": {"known_error": "In our tests on ten ionic halides to which it gave 4 to 6 eV, HSE06 was 1.1 to 2.6 eV narrower than the measured band gap."}}, "run_times": {"this_property": ["HSE06 single point with band energies, 2 runs (8 atoms): 5 s (18 k-points, bands at 3 k-points) and 6 s (32 k-points, bands at 4 k-points) on 16 vCPUs (AMD EPYC).", "HSE06+SOC single point with band energies (8 atoms, 18 k-points, bands at 3 k-points): 37 s on 16 vCPUs (Intel Xeon).", "Together these used 13 vCPU-minutes."]}}